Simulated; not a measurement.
{"formula": "LaYPtAu", "space_group": "Amm2", "property": "relaxed structure and formation energy", "method": {"name": "r²SCAN", "program": "dft", "known_error": "On alloys and other crystals with few anions or none in our tests, it missed measured formation enthalpies by 0.05 eV per atom and volumes by 1.5% on average. Its competing phases and elements may have used any of our builds. Put on one zero, their energies agreed within 0.13 meV per atom in nine of ten, but about one magnetic run in fifty ended in another state."}, "notes": ["A learned potential took the relaxation's first steps, and DFT finished it. No distortion of lower symmetry was looked for, except any that an order of spins or orbitals brings, so the crystal may be unstable against one.", "The values with spin–orbit coupling rest on a further run, with no atom moved. All the others leave it out.", "The hull is built from a list of measured and predicted phases of these elements, in the same method. Most of those were relaxed by a learned potential and then loosely by DFT, which in a few left the potential's cell as it was.", "In our tests the cohesive energies of 22 transition metals missed by 0.4 eV per atom on average, and a compound carries its elements' errors in proportion.", "The states at the Fermi level are averaged over about 0.1 eV.", "The formation energy is relative to double hcp La, hcp Y (ferromagnetic in r²SCAN, unlike the real metal; the moments lower that metal by about 40 meV per Y atom), fcc Pt and fcc Au.", "Our list of phases has no other structure of this formula, so none was compared."], "structure": {"cell": {"a": 4.718, "b": 3.905, "c": 10.733}, "sites": [["La", "2a", 0, 0, 0], ["Y", "2b", 0.5, 0, 0.2748], ["Pt", "2a", 0, 0, 0.7286], ["Au", "2b", 0.5, 0, 0.5561]], "relaxed_in": "r²SCAN", "before_relaxation": {"source": "a calculated one from the Alexandria database", "space_group": "Amm2", "cell": {"a": 4.762, "b": 3.884, "c": 10.818}, "sites": [["La", "2a", 0, 0, 0], ["Y", "2b", 0.5, 0, 0.2745], ["Pt", "2a", 0, 0, 0.7285], ["Au", "2b", 0.5, 0, 0.5542]]}}, "values": {"formation_energy_eV_per_atom": -1.089, "energy_above_hull_meV_per_atom": 37, "cohesive_energy_eV_per_atom": 5.38, "band_gap_eV": 0.0, "states_at_fermi_level_per_eV_per_atom": 0.65, "unenhanced_sommerfeld_coefficient_mJ_per_K2_per_mol_of_atoms": 1.54, "density_g_per_cm3": 10.41, "volume_Å3_per_atom": 24.72, "magnetic_order": "none", "formation_energy_with_spin_orbit_eV_per_atom": -1.091, "band_gap_with_spin_orbit_eV": 0.0, "states_at_fermi_level_with_spin_orbit_per_eV_per_atom": 0.62, "dimensions_of_bonding": 3, "is_polar": true, "nearest_neighbours_Å": {"La–Pt": 2.91, "Pt–Au": 3.0, "Y–Au": 3.02}, "neighbours": {"La": "3 Pt (1 at 2.91 and 2 at 3.14 Å), 4 Au at 3.12 Å, 6 Y (2 at 3.78 and 4 at 3.90 Å) and 2 La at 3.91 Å", "Y": "3 Au (1 at 3.02 and 2 at 3.05 Å), 4 Pt at 3.10 Å and 2 La at 3.78 Å", "Pt": "3 La (1 at 2.91 and 2 at 3.14 Å), 2 Au at 3.00 Å and 4 Y at 3.10 Å", "Au": "2 Pt at 3.00 Å, 3 Y (1 at 3.02 and 2 at 3.05 Å) and 4 La at 3.12 Å"}, "shortest_distances_of_other_pairs_Å": {"Y–Y": 3.91, "Pt–Pt": 3.91, "Au–Au": 3.91}, "lowest_mixture_of_other_formulas": [{"formula": "LaAu", "space_group": "Cmcm", "share_of_atoms": 0.5, "formation_energy_eV_per_atom": -0.9, "structure_is_from": "the Materials Project"}, {"formula": "YPt", "space_group": "Pnma", "share_of_atoms": 0.5, "formation_energy_eV_per_atom": -1.351, "structure_is_from": "the Materials Project"}], "energy_above_that_mixture_meV_per_atom": 37}, "notes_on_the_results": {"notes": ["No lower state came from starting with parallel spins."]}, "run_times": {"relaxation_and_ground_state": ["The learned potential PET-MAD, first guess at the structure, which DFT may not use (4 atoms): 14 s on 4 vCPUs (AMD EPYC).", "r²SCAN single point, 4 runs (4 atoms): from 9 s (96 k-points, spin-polarised) to 17 s (320 k-points, spin-polarised, light settings) on 4 vCPUs (AMD EPYC), summing to 51 s.", "r²SCAN relaxation (4 atoms, 420 k-points, 5 steps): 21 s on 4 vCPUs (AMD EPYC).", "r²SCAN relaxation (4 atoms, 2,240 k-points, 6 steps): 27 s on 16 vCPUs (AMD EPYC).", "r²SCAN single point with band energies (4 atoms, 480 k-points, bands at 374 k-points): 30 s on 4 vCPUs (AMD EPYC).", "r²SCAN single point with density of states (4 atoms, 1,620 k-points): 36 s on 4 vCPUs (AMD EPYC).", "r²SCAN+SOC single point with density of states (4 atoms, 1,620 k-points): 38 s on 16 vCPUs (AMD EPYC).", "Together these used 27 vCPU-minutes."]}}